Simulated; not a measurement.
{"formula": "V3Ni4Ga2", "space_group": "P-3m1", "property": "plasma frequency and Fermi velocity", "method": {"name": "r²SCAN", "program": "The DFT code and BoltzTraP2 26.3.1", "known_error": "In our tests on 28 metals, its plasma frequencies missed the measured ones by 13% in the median and were mostly too high, most of all in the magnets Fe and FeSn, at 1.7 and 2.6 times the measured."}, "notes": ["BoltzTraP2 interpolated the bands from 2189 irreducible k-points. The sums over the Fermi surface are at 300 K, without spin–orbit coupling. The plasma frequency is Drude's, unscreened. All electrons are taken to have one mean free path λ, which isn't calculated. Correlations that make electrons heavier are left out.", "These are the figures of the magnetic order that is given, and can change much with that order.", "The remaining notes are on the crystal's structure and ground state.", "r²SCAN can give a metal moments that are too large, or that the real one lacks, and can choose the wrong order."], "caution": "The crystal's structure or ground state is in some doubt; see the notes after the results.", "values": {"plasma_frequency_eV": 1.69, "rms_fermi_velocity_1e5_m_per_s": 1.75, "resistivity_times_mean_free_path_1e-16_ohm_m2": 32.3, "lowest_plasma_frequency_eV": 1.23, "highest_plasma_frequency_eV": 1.87, "resistivity_times_mean_free_path_along_best_axis_1e-16_ohm_m2": 26.5, "resistivity_times_mean_free_path_along_worst_axis_1e-16_ohm_m2": 57.0}, "structure": {"cell": {"a": 4.059, "c": 7.606}, "sites": [["V", "1a", 0, 0, 0], ["V", "2d", "1/3", "2/3", 0.4334], ["Ni", "2c", 0, 0, 0.3341], ["Ni", "2d", "1/3", "2/3", 0.0979], ["Ga", "2d", "1/3", "2/3", 0.7784]], "relaxed_in": "r²SCAN", "starting_structure": "a calculated one from the Alexandria database"}, "ground_state": {"method": "r²SCAN", "program": "dft", "energy_above_hull_meV_per_atom": 30, "magnetic_order": "antiferromagnetic", "kind_of_order_is_decided_in_this_method": false}, "notes_on_the_results": {"notes": ["The plasma frequency is 1.87 eV in the ab plane and 1.23 along c, with a root mean square of 1.69. On their own k-mesh, these sums have 0.43 states per eV and atom at the Fermi level.", "The resistivity times λ is 26.5 × 10⁻¹⁶ Ω m² in the ab plane and 57.0 along c, with a harmonic mean of 32.3.", "The remaining notes are on the crystal's structure and ground state.", "The magnetic order is undecided, since the lowest states are too close to rank with confidence."]}, "run_times": {"this_property": ["r²SCAN single point with band energies, 16 runs (18 atoms, 588 k-points, spin-polarised): from 36 s (bands at 49 k-points) to 1.8 min (bands at 320 k-points) on 16 vCPUs (AMD EPYC), summing to 21 min.", "BoltzTraP2, band interpolation and Boltzmann transport, 5 runs (18 atoms, 20 bands): from 6 s (49 irreducible k-points) to 39 s (2,189 irreducible k-points) on 4 vCPUs (Intel Xeon), summing to 67 s.", "Together these used 5.7 vCPU-hours."]}}